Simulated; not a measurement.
{"material": "amorphous SiO₂/largely crystalline HfO₂ with an oxide layer of 75% V and 25% Zr", "family": "dipole layers between amorphous silica and largely crystalline hafnia", "design": {"dopant": "Zr", "codopant": "V", "share": 75}, "added_cations_1e14_per_cm2": {"V": 5.44, "Zr": 1.81}, "method": "Learned potentials made this structure. NEP89 quenched the two films, and PET-MAD relaxed them, and then, with every mass set to 25 u, melted the middle of the stack at 5000 K, held it at 3200 K for 4.5 ps, cooled it to 1400 K in 9 ps and then to 100 K, and relaxed it. r²SCAN at 500 eV (PAW, Γ point, dipole correction) then relaxed it for up to 12 steps, towards 0.12 eV/Å. Atoms tagged 0 stayed where the potentials put them, and those tagged 2 moved as one body. The undoped stacks' and crystalline oxides' values were calculated beforehand in the DFT code, with the same PAW files. A threshold shift is the vacuum step of a blank, which is the same stack with a layer of HfO₂, less this stack's.", "check_against_measurements": "This method missed its check: for six elements, differences between mean shifts were 0.32 V off, where 0.25 was allowed and predicting no change gives 0.44. That supports a large change's direction, and not its size. The other quantities are unchecked. No measured shift was compared for V. No measured shift was compared for Zr.", "limits": "There is no silicon channel, gate metal or fixed charge, and the layer was put at the interface by hand. The potentials have no explicit long-range electrostatics. PET-MAD's energies favour large dipoles more than r²SCAN's do, so it probably exaggerates differences between layers. The slab's free faces can set its gap. The melt's height is fixed by an assumed volume for each oxide, which the added thickness mostly repeats.", "note": "This is one small glass. Its step scatters from glass to glass by 0.6 to 1.2 V, depending on the layer, so only the mean of many is a prediction. A state's shares are as the DFT code divides it among the atoms, and another division would give other shares.", "zero_of_the_shifts": "The blank only adds HfO₂ to HfO₂, which should shift nothing, yet its vacuum step lies 0.26 ± 0.05 V from that of the stack with no layer, for an unknown cause. So the zero of these shifts is unsure by about that much, and those from the blank were mostly more negative than the measured ones. This layer's mean shift is negative from the blank and positive from the stack with no layer, so the calculation doesn't show which way it moves a threshold.", "threshold_shift_of_all_cells_V": {"mean": -0.141, "standard_error": 0.065, "cells": 125, "mean_from_the_stack_with_no_layer": 0.126}, "r2SCAN": {"vacuum_step_hafnia_less_silica_eV": -1.179, "slab_gap_eV": 2.118, "highest_filled_state_shares": {"O": 0.93, "Si": 0.0, "Hf": 0.06, "V": 0.01, "Zr": 0.01}, "lowest_empty_state_shares": {"O": 0.25, "Si": 0.02, "Hf": 0.0, "V": 0.73, "Zr": 0.0}, "threshold_shift_V": 0.088, "largest_force_left_eV_per_angstrom": 0.589, "dopants": {"V": {"effective_coordination_number": 3.99, "oxygen_bond_angstrom": 1.732, "share_of_its_oxygens_on_Si": 0.32, "share_of_its_oxygens_on_Hf": 0.56}, "Zr": {"effective_coordination_number": 4.5, "oxygen_bond_angstrom": 2.028, "share_of_its_oxygens_on_Si": 0.1, "share_of_its_oxygens_on_Hf": 0.7}}, "Si_O_Si_bridges": 43, "oxygens_on_one_Si": 10, "O_O_bonds": 0}, "structure_from_the_learned_potentials": {"cell_angstrom": [10.5, 10.5, 30.0], "elements": "O O O Si O O Si Si O O O O O O Si O O Si Si O O O Si O O Si Si Si Si O O O Si Si O O O O O O O O O Si O Si O O O O O O Si Si Si O Si O Si O Si O O Si O Si Si O O O O O O O Hf Hf O O O Hf O O O Hf O Hf Hf O O O O Hf O Hf O O Hf O Hf O Hf O O Hf O Hf O O O O O O Hf O O O O Hf Hf Hf O O O O O Hf O Hf O O O Hf Hf Hf O O Hf O Hf O O O O O O V O O O O O O V O O O V O O V O O V V O O O Zr Zr O O", "tags": "010101000100110001111001111100000010100001110011001100111000000011110011212111122111122221111111211112222122122221112211222111121211211221221121111111111111111111111111111", "positions_angstrom": [[1.491, 1.993, 8.935], [2.925, 3.372, 10.722], [9.067, 2.102, 5.429], [4.971, 0.033, 10.468], [9.126, 8.83, 7.586], [3.959, 1.199, 9.782], [10.117, 4.784, 8.31], [3.852, 3.66, 6.598], [1.049, 8.034, 7.653], [4.483, 8.972, 10.411], [8.272, 7.332, 5.586], [5.706, 0.946, 8.156], [7.891, 1.818, 10.086], [0.246, 10.153, 9.053], [5.2, 6.271, 7.212], [8.322, 10.027, 5.391], [3.523, 3.583, 8.158], [0.955, 0.749, 9.98], [2.52, 3.873, 12.2], [0.999, 4.432, 12.187], [8.058, 8.197, 11.729], [2.605, 4.09, 5.686], [10.39, 8.672, 8.589], [1.917, 10.306, 10.979], [9.561, 6.131, 11.903], [8.903, 1.963, 11.378], [9.369, 0.317, 14.008], [10.077, 4.671, 11.471], [1.323, 4.971, 6.06], [8.034, 4.657, 5.783], [4.728, 7.453, 6.207], [4.507, 6.543, 8.66], [7.152, 0.854, 8.907], [3.943, 8.838, 6.502], [2.363, 7.733, 10.247], [4.949, 4.838, 6.508], [10.23, 4.673, 9.874], [9.481, 3.463, 7.607], [6.614, 1.457, 5.71], [8.233, 0.871, 7.688], [0.058, 4.29, 5.321], [6.531, 10.279, 9.957], [9.156, 0.681, 15.593], [3.756, 7.925, 9.368], [1.112, 4.947, 7.688], [1.286, 8.006, 6.041], [10.387, 1.5, 10.918], [4.412, 3.626, 16.448], [4.82, 10.1, 6.076], [6.773, 6.34, 7.474], [8.991, 3.528, 11.832], [9.815, 7.67, 9.715], [9.26, 3.594, 5.989], [5.319, 1.043, 6.566], [3.038, 2.524, 9.347], [2.422, 8.193, 12.913], [5.083, 0.215, 13.565], [9.29, 6.03, 7.671], [9.034, 8.709, 5.962], [0.013, 8.662, 5.313], [8.076, 6.075, 6.59], [2.578, 8.879, 5.652], [1.52, 6.485, 5.563], [8.101, 0.973, 6.065], [5.161, 0.578, 11.99], [1.817, 8.708, 11.517], [9.523, 7.633, 11.3], [3.553, 5.032, 12.64], [3.565, 8.89, 8.081], [4.25, 2.17, 6.17], [2.347, 1.321, 15.765], [8.64, 1.168, 12.799], [6.846, 5.485, 23.981], [6.392, 2.397, 18.617], [4.134, 5.722, 24.081], [4.233, 9.616, 20.24], [5.869, 7.062, 12.525], [4.238, 0.34, 18.359], [0.017, 7.395, 20.845], [4.25, 1.819, 24.12], [8.158, 0.37, 24.123], [9.018, 2.49, 17.554], [7.704, 4.03, 21.029], [9.562, 9.247, 20.238], [5.494, 1.327, 14.637], [6.915, 7.412, 23.295], [1.352, 3.678, 22.512], [5.212, 7.435, 24.514], [10.432, 3.602, 24.1], [6.83, 0.407, 16.925], [9.172, 5.325, 16.424], [1.504, 7.204, 19.4], [8.116, 7.267, 19.511], [7.215, 5.424, 15.668], [8.196, 1.437, 21.602], [6.58, 6.558, 17.175], [9.508, 9.192, 23.916], [2.887, 1.08, 20.54], [2.739, 4.455, 17.111], [0.93, 3.626, 17.587], [1.435, 2.25, 19.527], [7.974, 8.17, 24.687], [8.261, 6.295, 22.15], [9.124, 5.222, 23.675], [5.641, 2.069, 22.687], [4.696, 1.989, 19.664], [2.664, 2.228, 23.039], [4.844, 5.509, 22.266], [10.07, 3.286, 19.721], [2.28, 5.134, 23.518], [2.929, 0.111, 24.28], [8.433, 9.126, 22.206], [6.336, 3.99, 22.533], [5.594, 8.418, 19.214], [3.228, 9.434, 21.965], [2.557, 6.686, 21.094], [10.207, 6.882, 24.161], [4.123, 9.049, 23.75], [9.728, 7.295, 17.084], [8.152, 2.458, 19.74], [4.581, 3.769, 24.595], [5.442, 0.13, 24.241], [7.969, 3.409, 23.579], [3.2, 3.009, 18.713], [5.623, 5.846, 19.644], [9.135, 5.592, 20.392], [4.962, 3.557, 20.832], [9.335, 1.914, 23.457], [2.107, 3.996, 20.719], [0.156, 0.464, 24.068], [2.92, 5.816, 18.625], [2.209, 7.513, 14.849], [6.778, 0.229, 22.615], [3.767, 5.127, 20.416], [0.475, 10.316, 20.794], [2.827, 7.462, 23.976], [1.637, 0.332, 22.547], [8.671, 0.254, 18.954], [1.244, 6.94, 22.769], [5.748, 8.883, 22.347], [1.101, 0.877, 18.183], [10.436, 5.152, 22.032], [0.786, 8.908, 22.883], [0.352, 2.001, 21.966], [8.433, 8.874, 16.951], [6.47, 7.03, 18.859], [2.724, 8.802, 19.072], [7.709, 7.048, 14.445], [8.298, 4.574, 18.758], [6.0, 9.368, 13.789], [4.252, 6.977, 14.621], [10.492, 5.953, 18.621], [8.402, 0.055, 17.13], [3.43, 0.027, 13.745], [2.681, 8.926, 16.078], [2.455, 2.603, 13.275], [9.672, 3.998, 17.738], [0.213, 8.564, 11.841], [5.967, 4.984, 14.149], [4.866, 6.038, 13.394], [5.663, 0.458, 20.69], [0.518, 0.449, 13.817], [2.146, 1.111, 14.152], [7.338, 8.288, 13.354], [7.241, 3.488, 15.894], [2.206, 5.694, 15.722], [0.115, 8.526, 18.495], [2.527, 10.224, 17.532], [5.855, 2.3, 16.386], [8.679, 9.344, 13.886], [0.305, 7.656, 15.583]]}, "structure_after_r2SCAN": {"cell_angstrom": [10.5, 10.5, 30.0], "elements": "O O O Si O O Si Si O O O O O O Si O O Si Si O O O Si O O Si Si Si Si O O O Si Si O O O O O O O O O Si O Si O O O O O O Si Si Si O Si O Si O Si O O Si O Si Si O O O O O O O Hf Hf O O O Hf O O O Hf O Hf Hf O O O O Hf O Hf O O Hf O Hf O Hf O O Hf O Hf O O O O O O Hf O O O O Hf Hf Hf O O O O O Hf O Hf O O O Hf Hf Hf O O Hf O Hf O O O O O O V O O O O O O V O O O V O O V O O V V O O O Zr Zr O O", "tags": "010101000100110001111001111100000010100001110011001100111000000011110011212111122111122221111111211112222122122221112211222111121211211221221121111111111111111111111111111", "positions_angstrom": [[1.491, 1.993, 8.935], [2.894, 3.424, 10.659], [9.067, 2.102, 5.429], [4.973, 0.053, 10.417], [9.126, 8.83, 7.586], [3.945, 1.211, 9.744], [10.117, 4.784, 8.31], [3.852, 3.66, 6.598], [1.049, 8.034, 7.653], [4.456, 9.003, 10.384], [8.272, 7.332, 5.586], [5.706, 0.946, 8.156], [7.824, 1.89, 10.033], [0.218, 10.17, 9.018], [5.2, 6.271, 7.212], [8.322, 10.027, 5.391], [3.523, 3.583, 8.158], [0.913, 0.774, 9.939], [2.507, 4.035, 12.089], [0.971, 4.525, 12.151], [8.071, 8.316, 11.667], [2.605, 4.09, 5.686], [10.39, 8.672, 8.589], [1.883, 10.347, 10.927], [9.5, 6.191, 11.904], [8.854, 2.042, 11.298], [9.349, 0.437, 13.863], [10.04, 4.748, 11.458], [1.323, 4.971, 6.06], [8.034, 4.657, 5.783], [4.728, 7.453, 6.207], [4.507, 6.543, 8.66], [7.152, 0.854, 8.907], [3.943, 8.838, 6.502], [2.339, 7.748, 10.183], [4.949, 4.838, 6.508], [10.226, 4.722, 9.869], [9.481, 3.463, 7.607], [6.614, 1.457, 5.71], [8.233, 0.871, 7.688], [0.058, 4.29, 5.321], [6.547, 10.26, 9.939], [9.148, 0.908, 15.407], [3.757, 7.926, 9.353], [1.112, 4.947, 7.688], [1.286, 8.006, 6.041], [10.324, 1.534, 10.843], [4.844, 4.524, 16.2], [4.82, 10.1, 6.076], [6.773, 6.34, 7.474], [8.966, 3.591, 11.771], [9.843, 7.686, 9.728], [9.26, 3.594, 5.989], [5.319, 1.043, 6.566], [3.029, 2.53, 9.327], [2.56, 8.261, 12.766], [5.008, 0.365, 13.48], [9.29, 6.03, 7.671], [9.034, 8.709, 5.962], [0.013, 8.662, 5.313], [8.076, 6.075, 6.59], [2.578, 8.879, 5.652], [1.52, 6.485, 5.563], [8.101, 0.973, 6.065], [5.178, 0.655, 11.905], [1.83, 8.748, 11.43], [9.518, 7.692, 11.308], [3.51, 5.257, 12.397], [3.565, 8.89, 8.081], [4.25, 2.17, 6.17], [2.39, 1.516, 15.559], [8.553, 1.248, 12.689], [6.776, 5.889, 23.53], [6.255, 2.706, 18.276], [4.064, 6.126, 23.63], [4.28, 9.855, 19.838], [5.777, 7.438, 12.349], [4.115, 0.594, 18.08], [-0.037, 7.76, 20.4], [4.18, 2.224, 23.67], [8.088, 0.775, 23.672], [8.981, 2.836, 17.199], [7.618, 4.426, 20.587], [9.511, 9.593, 19.832], [5.21, 1.585, 14.491], [6.845, 7.817, 22.844], [1.281, 4.082, 22.061], [5.142, 7.839, 24.063], [10.361, 4.006, 23.65], [6.708, 0.709, 16.585], [8.972, 5.544, 16.027], [1.399, 7.527, 18.946], [8.092, 7.574, 19.039], [6.861, 5.43, 15.412], [8.109, 1.856, 21.161], [6.48, 6.884, 16.789], [9.438, 9.597, 23.465], [2.712, 1.598, 20.164], [2.838, 4.795, 16.742], [0.897, 4.015, 17.208], [1.311, 2.673, 19.046], [7.904, 8.575, 24.237], [8.191, 6.699, 21.699], [9.054, 5.626, 23.224], [5.571, 2.473, 22.237], [4.504, 2.312, 19.378], [2.594, 2.633, 22.588], [4.774, 5.913, 21.815], [9.974, 3.729, 19.313], [2.209, 5.539, 23.067], [2.858, 0.515, 23.829], [8.363, 9.53, 21.755], [6.266, 4.395, 22.082], [5.624, 8.786, 18.769], [3.172, 9.863, 21.525], [2.48, 7.066, 20.659], [10.137, 7.286, 23.71], [4.053, 9.453, 23.3], [9.538, 7.536, 16.675], [8.046, 2.852, 19.295], [4.511, 4.174, 24.144], [5.372, 0.534, 23.79], [7.899, 3.813, 23.128], [3.181, 3.2, 18.07], [5.562, 6.217, 19.245], [9.044, 5.908, 19.956], [4.863, 3.955, 20.39], [9.265, 2.318, 23.007], [2.073, 4.372, 20.224], [0.086, 0.869, 23.617], [2.876, 6.172, 18.172], [2.166, 7.66, 14.657], [6.708, 0.633, 22.164], [3.719, 5.558, 20.018], [0.383, 10.701, 20.363], [2.757, 7.867, 23.526], [1.567, 0.737, 22.096], [8.553, 0.569, 18.597], [1.173, 7.344, 22.318], [5.678, 9.288, 21.897], [0.969, 1.205, 17.816], [10.368, 5.541, 21.582], [0.715, 9.313, 22.433], [0.261, 2.42, 21.52], [8.237, 9.113, 16.641], [6.444, 7.356, 18.423], [2.644, 9.106, 18.812], [7.558, 7.198, 14.304], [8.153, 4.902, 18.318], [5.975, 9.593, 13.834], [4.291, 6.995, 14.52], [10.375, 6.258, 18.173], [8.258, 0.286, 16.835], [3.34, 0.113, 13.556], [2.625, 9.049, 15.919], [2.525, 2.781, 13.177], [9.619, 4.353, 17.319], [0.256, 8.561, 11.86], [6.02, 5.154, 13.629], [4.835, 6.269, 13.128], [5.564, 0.819, 20.297], [0.497, 0.619, 13.653], [2.129, 1.272, 13.963], [7.265, 8.464, 13.267], [7.212, 3.504, 15.486], [2.076, 5.777, 15.264], [0.055, 8.84, 18.018], [2.376, 10.46, 17.282], [5.714, 2.585, 16.185], [8.675, 9.466, 13.804], [0.245, 7.842, 15.265]]}, "run_times": ["melt and quench of 2 cells with the learned potential PET-MAD, 64 runs (171 atoms): 2,370 to 6,006 s each on 4 vCPUs (AMD EPYC, Intel Xeon).", "r²SCAN relaxation, 128 runs (171 atoms): 114 to 1,258 s each on 16 vCPUs (AMD EPYC, Intel Xeon).", "HSE06 single point, 3 runs (171 atoms): 1,173 to 1,382 s each on 16 vCPUs (Intel Xeon)."]}